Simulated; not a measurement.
{"formula": "MgCoF6", "space_group": "R-3", "property": "orbital make-up of the electronic states", "method": {"name": "r²SCAN+U (U = 2.3 eV on Co), with Löwdin's projections of the states", "program": "our DFT code", "known_error": "In our tests on eleven compounds of Cr to Ni, VASP's U, which acts on other orbitals than our DFT code's, gave the d states 1 to 9 points more of the valence edge, in one made the lowest empty state another band's, and moved the d states' centre up by up to 0.4 eV and the anion's p down by up to 0.6 in the five where those were compared, while another choice of orbitals often changes a share by 10 to 60% of itself."}, "notes": ["Our DFT code projects the states on free atoms' orbitals, made orthogonal by Löwdin's method, and our own script averages over energy, so counts and shares are approximate.", "A shell's centre is the mean energy of the middle 80% of its filled states, over all its element's atoms, and its marks are the means around their 10% and 90% points. Its count includes its share of the bonds, so a formally empty shell has one too.", "What a shell has below the lowest energy that is counted, as in the 2s bands of N, O and F, is left out, so its count can be short.", "Energies are from the valence-band top, and states are counted down to −12 eV. A shell may have gaps between its marks, so its centre is a mean and needn't be a level. Weight in a distant band can pull a mark far out, and the centre too.", "The U lowers the filled states of the shell that it acts on and raises the empty ones, so these figures depend on its size.", "The shares of the highest filled and the lowest empty state are means over any states that are degenerate with them. Those within 0.3 eV can differ, since a flatter band nearby can outweigh that state.", "The rest of the states lies in shells that aren't named, such as most elements' outer s, or in no orbital, as between the atoms. Most metals' empty p shells aren't projected on, so their neighbours' counts and shares take in part of that weight.", "The remaining notes are on the crystal's structure and ground state.", "In our tests on five chlorides and bromides, the gap in r²SCAN with a U was up to 1.5 eV too narrow. We have tested no fluoride, whose gap may be several eV too narrow.", "r²SCAN+U can choose the wrong magnetic order, or give one to a crystal that really has none."], "caution": "The crystal's structure or ground state is in some doubt; see the notes after the results.", "values": {"filled_shells": {"Co 3d": {"electrons_per_atom": 6.6, "centre_eV": -3.52, "lower_mark_eV": -5.3, "upper_mark_eV": -0.3}, "F 2p": {"electrons_per_atom": 5.6, "centre_eV": -2.09, "lower_mark_eV": -4.6, "upper_mark_eV": -0.6}}, "shares_within_0.3_eV_of_the_valence_band_top_percent": {"F 2p": 62, "Co 3d": 37, "the rest": 1}, "shares_within_0.3_eV_of_the_conduction_band_bottom_percent": {"Co 3d": 79, "F 2p": 21, "the rest": 1}, "shares_of_the_highest_filled_state_percent": {"F 2p": 63, "Co 3d": 36, "the rest": 1}, "shares_of_the_lowest_empty_state_percent": {"Co 3d": 80, "F 2p": 20, "the rest": 1}}, "structure": {"cell": {"a": 4.889, "c": 12.969}, "sites": [["Mg", "3a", 0, 0, 0], ["Co", "3b", 0, 0, 0.5], ["F", "18f", 0.0223, 0.382, 0.2456]], "relaxed_in": "r²SCAN+U (U = 2.3 eV on Co)", "starting_structure": "a calculated one from the Materials Project"}, "ground_state": {"method": "r²SCAN+U", "program": "our DFT code", "energy_above_hull_meV_per_atom": 0, "magnetic_order": "antiferromagnetic", "kind_of_order_is_decided_in_this_method": false}, "notes_on_the_results": {"notes": ["The remaining notes are on the crystal's structure and ground state.", "The magnetic order is undecided, since the lowest states are too close to rank with confidence.", "The gap depends on the order: in r²SCAN+U and on the same k-points, another state, with a net moment of 1.0 μB per formula unit, has a gap that is 0.16 eV narrower.", "The electrons with a U may settle in several states, and this is the lowest that a search found in this cell."]}, "run_times": {"this_property": ["Our DFT code, r²SCAN+U single point with density of states (16 atoms, 100 k-points, 1,056-point k-mesh for the density of states, spin-polarised): 50 s on 16 vCPUs (AMD EPYC)."]}}